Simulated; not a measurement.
{"material": "amorphous Al₆₂La₃₁Sc₇ oxide", "nominal_atomic_percent": {"Al": 24.8, "La": 12.4, "O": 60.0, "Sc": 2.8}, "how_its_cells_were_made": "The learned potential PET-MAD-S 1.6 cooled 6 melts of about 100 atoms (starting temperature 3400 to 4300 K) at 75 to 95 K/ps, with its pressure corrected to DFT's, to 45% of their starting temperature, and then to 300 K in a few ps. VASP, in r²SCAN+rVV10 without spin, then relaxed each glass's atoms and volume at 0 K. Springs kept the hot anions from pairing. So fast a quench leaves more disorder than a real glass has, and the composition may really crystallise or unmix.", "cell": "Number 2 of 6. One cell's values scatter about the glass's.", "atoms_in_the_cell": {"Al": 24, "La": 13, "O": 60, "Sc": 3}, "structure": {"method": "A learned potential's quench, last relaxed in r²SCAN+rVV10 by our DFT code.", "cubic_cell_side_angstrom": 11.0, "positions_angstrom": {"Al": [[6.43, 10.62, 3.71], [0.92, 7.46, 10.79], [1.65, 5.36, 1.56], [6.26, 8.86, 10.56], [10.21, 2.29, 8.86], [8.01, 6.14, 10.8], [8.24, 8.31, 8.34], [3.36, 8.99, 0.94], [4.37, 0.66, 10.86], [7.52, 3.64, 4.1], [9.1, 8.53, 0.92], [6.49, 10.5, 8.45], [2.67, 4.65, 4.83], [0.79, 8.44, 2.62], [9.07, 0.99, 0.52], [8.67, 5.04, 8.37], [10.91, 4.61, 10.53], [7.33, 8.79, 5.41], [0.03, 5.4, 5.97], [0.89, 0.75, 6.32], [2.69, 6.68, 6.86], [5.25, 8.46, 7.33], [6.71, 1.91, 1.55], [6.71, 5.14, 1.82]], "La": [[2.45, 3.24, 8.11], [4.74, 7.51, 3.58], [3.99, 3.45, 2.35], [2.41, 10.87, 3.58], [9.71, 10.61, 3.26], [1.23, 1.05, 0.4], [8.59, 1.68, 6.28], [5.61, 5.0, 6.25], [2.7, 10.13, 8.39], [4.19, 6.32, 10.14], [0.08, 3.16, 3.33], [4.93, 1.4, 6.15], [6.53, 2.97, 9.33]], "O": [[0.48, 3.17, 9.66], [1.34, 4.18, 5.88], [6.88, 1.09, 7.85], [6.68, 2.93, 5.47], [8.99, 2.73, 4.23], [10.33, 8.2, 10.69], [3.18, 1.34, 9.75], [5.15, 1.96, 0.75], [4.97, 8.33, 0.74], [0.27, 0.92, 4.68], [7.59, 10.7, 5.1], [0.96, 6.86, 6.51], [5.58, 8.01, 9.08], [9.21, 4.89, 10.19], [7.75, 9.63, 9.49], [9.82, 8.22, 2.48], [3.36, 10.73, 0.94], [4.71, 3.09, 7.76], [6.91, 4.82, 8.05], [6.71, 3.42, 2.49], [0.31, 4.28, 1.21], [8.31, 5.85, 1.71], [7.39, 5.37, 4.28], [8.94, 8.07, 5.2], [7.58, 7.86, 0.35], [4.97, 10.26, 7.45], [2.11, 4.81, 3.18], [9.06, 10.27, 0.81], [5.56, 10.59, 10.1], [5.18, 5.63, 2.51], [0.98, 5.9, 10.07], [7.13, 9.09, 7.2], [7.76, 2.05, 0.21], [8.24, 6.74, 9.02], [3.47, 8.14, 7.34], [10.17, 1.51, 1.78], [3.98, 3.5, 4.8], [5.82, 7.61, 5.83], [0.76, 10.14, 1.96], [6.43, 5.19, 0.01], [9.79, 5.18, 7.09], [1.02, 10.06, 6.75], [6.67, 8.86, 3.66], [2.14, 1.91, 2.48], [2.56, 1.25, 6.65], [0.61, 8.98, 4.29], [9.9, 0.98, 9.97], [3.11, 4.89, 0.68], [0.97, 10.34, 9.83], [9.81, 8.95, 7.88], [10.82, 1.61, 7.38], [3.33, 5.49, 8.01], [8.75, 3.07, 8.36], [2.82, 8.61, 2.61], [2.53, 8.2, 10.58], [4.77, 0.06, 4.08], [7.2, 0.56, 2.49], [1.06, 7.03, 1.55], [3.42, 6.16, 5.32], [10.45, 5.52, 4.3]], "Sc": [[8.96, 6.6, 3.65], [10.86, 8.52, 6.12], [10.1, 9.95, 9.6]]}}, "density": {"method": "The volume that VASP's r²SCAN+rVV10 gave after the learned potential's quench.", "known_error": "It was 4% from the measured density (root mean square) in 45 oxide glasses and dense films.", "g_per_cm3": 4.43}, "thermal_conductivity": {"method": "Calculated by the harmonic theory of Allen and Feldman, in r²SCAN+rVV10 without spin, by our plane-wave PAW DFT code. That relaxed the cell's atoms again at its volume, to 0.003 eV/Å, and found its force constants by perturbation theory, at 500 eV and Γ. They were interpolated to 4×4×4 wavevectors, with the long-ranged forces of the Born charges. A mode's diffusivity sums its couplings to the others by the heat flux, and we gave that sum's delta function a Gaussian's standard deviation of 1.2 meV, which is four spacings of the lower half of the modes. The modes have Bose–Einstein statistics, and the structure is frozen at every temperature. Anharmonicity, the long free paths of sound waves, any electrons' heat and a film's interfaces are left out.", "known_error": "It usually reads low, and it failed its check on films. For about 55 bulk oxide glasses at room temperature, it gave a median 0.8 of the measured value, and 0.65 to 1.1 for eight in ten. About a quarter of those were measured as diffusivities, which we multiplied by our own heat capacities. For 19 oxide and nitride films the median was 0.8 too, but that range was 0.5 to 1.6, and it predicted the changes between one laboratory's films no better than assuming none. In–Zn and In–Ga–Zn oxides read 0.45 to 0.75, and no oxide of Hf or Zr could be checked. Other temperatures are nearly unchecked, and the cold values can be much lower still, as Si₃N₄'s was at 100 K.", "at_300_k_w_per_m_k": 0.906, "along_x_y_and_z_at_300_k_w_per_m_k": [0.942, 0.874, 0.901], "by_temperature_w_per_m_k": {"100 K": 0.412, "150 K": 0.602, "200 K": 0.74, "250 K": 0.837, "300 K": 0.906, "400 K": 0.993, "500 K": 1.04, "600 K": 1.07}}, "dielectric_response": {"method": "Perturbation theory in r²SCAN+rVV10 by our DFT code, on a shifted 2×2×2 mesh, with the ions' part from the harmonic modes at Γ. One soft mode can dominate that part in a cell.", "known_error": "These weren't themselves checked against measurements. In 356 oxide cells both constants were a median 2% above those of a method in VASP, whose static constant erred by about 25% against measured oxides. That one was 1.6 to 1.8 times too high for five of nine films with much La or Zr, and only 0.4 to 0.6 of the four highest measured constants, those of Nb₂O₅, SrTa₂O₆, LaLuO₃ and a bismuth borate.", "electronic_dielectric_constant": 3.38, "static_dielectric_constant": 14.4, "mean_born_charges_e": {"Al": 2.69, "La": 3.96, "O": -2.11, "Sc": 3.55}}, "run_times": ["r²SCAN+rVV10 relaxation, perturbation theory with a field and Allen–Feldman sums in our DFT code (100 atoms): 390 s on 16 vCPUs (AMD EPYC)."]}